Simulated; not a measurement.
{"film": "amorphous Y₂Si₂O₇", "guest": "In", "method": "Plane-wave PAW DFT in our DFT code, at Γ, in fixed periodic cells with one added atom of the guest. Many starts were proposed by a learned potential, and r²SCAN found every structure here, with a cutoff of 330 eV, coarse grids and a held total spin. Energies are single points at those structures, with a free spin and the program's search for lower electronic states, in r²SCAN, r²SCAN+rVV10 and PBEsol at 570 eV, and in HSE06 and DD-PBE0 at 510 eV. (The cutoffs are smooth, and the program's warnings quote their upper ends, 10% higher.) Another method may prefer another site, spin or path than r²SCAN's. DD-PBE0 is PBE0 with 1/ε∞ of exact exchange, here 0.32. A full shell with a wide gap was tested for a magnetic state only in r²SCAN. There is no spin–orbit coupling, and no thermal or zero-point term. A cell's highest filled and lowest empty Kohn–Sham levels are given where they lie at the guest, shifted for its images, which can put them outside the gap.", "cells": "The film is modelled by 5 periodic cells, with no surface, which were chosen from 8 for a low energy and a wide gap. They were quenched from the melt, with springs to keep hot anions from pairing: 5 by the learned potential NEP89, under 1 GPa, at a median of about 9 K/ps. The learned potential PET-MAD-S 1.6 then annealed each briefly and kept whichever of 210 or more local disturbances lowered it, and r²SCAN+rVV10 relaxed it to zero stress. This record uses 2 of them.", "check_against_measurements": "We found no measured energy of solution or charge level to check these against. Ten ions' bonds in silica, two silicate glasses and As₂Se₃ were a mean of 3.7% from those in X-ray absorption, and mostly too long, which missed our mark of 3%. The measured ions have compensating charges nearby, which these lack, and six are in a glass of another composition.", "known_errors": "Cells scatter by a median 0.14 eV, and in 10 trials another seed's first search moved the stablest energy by a mean of 0.15 eV (each about 6% of a typical one), and at worst by 0.65 eV. In cells four times as large, 9 energies at charge +1 moved by a mean of 0.02 eV (about 1%), 16 at +2 by 0.10 eV (2%), and 10 at higher charges by 0.25 eV (5%), and at worst by 0.53 eV. About a tenth of charged sites have a potential that is centred away from the guest, and can be further off. VASP's r²SCAN, at the same structures, differed from 21 energies of solution by a mean of 0.04 eV (1.5%). A search twice as hard found a site over 0.1 eV lower for 16 of 81 charges, and ended that much higher for 3. Real films have rarer and deeper sites, and other defects, than a few small cells do, and their density may differ.", "film_alone": {"atoms_in_a_cell": {"O": 70, "Si": 20, "Y": 20}, "density_g_per_cm3": 4.04, "r²SCAN_permittivity_at_Γ_as_a_median_of_three_cells": {"static": 10.99, "optical": 3.09}, "gap_at_Γ_eV": {"r²SCAN": 4.9, "r²SCAN+rVV10": 4.79, "PBEsol": 4.26, "HSE06": 6.02, "DD-PBE0": 7.46}}, "definitions": "An energy of solution is that of moving one atom from its own crystal (tetragonal In, relaxed in each semilocal method on a dense mesh), or from the vacuum, to the lowest site found in a cell. Any electrons go to or from the middle of that method's gap. A real contact sets another Fermi level, and each eV higher adds the charge × 1 eV, so a negative energy needn't mean that the metal dissolves. A charge is the whole cell's, and needn't be the guest's oxidation state. Its images are corrected by Kumagai and Oba's scheme. Charges from 0 to +3 were tried. A learned potential relaxed over 100 starts in a cell, in its voids and its bonds, and at each charge r²SCAN relaxed the lowest few and some others. In cell 1 r²SCAN also started from low sites found there for Mo and Ag. In cell 2 r²SCAN also started from low sites found there for Rh, Na and Al. The guest replaces no atom, so a slow reaction with the film could end lower. A charge has values only if r²SCAN leaves no loose electron, hole or spin in the film in at least half of the cells, though the film's own bonds may take up or give a pair of electrons. A level under 0 or over the gap lies in a band. Two of the film's atoms count as bonded up to 0.33 Å over their covalent radii's sum, unless both are Si, Ge, B or P and they share two or more N, O or C neighbours. A bond is listed as broken or made only if their distance also changes by over 0.5 Å, and a metal's contacts with metals, Si or Ge aren't listed.", "stablest_charge_at_mid-gap": {"r²SCAN": "+3", "r²SCAN+rVV10": "+3", "PBEsol": "+3", "HSE06": "+3", "DD-PBE0": "+3"}, "its_mean_energy_of_solution_eV": {"from_its_crystal": {"r²SCAN+rVV10": -0.78, "PBEsol": -0.17}, "from_the_free_atom": {"r²SCAN+rVV10": -3.43, "PBEsol": -2.89, "HSE06": -3.22, "DD-PBE0": -3.69}}, "references'_moments_μB": {"the_free_atom": 1.0}, "mean_charge_levels_over_the_valence_edge_eV": {"r²SCAN": {"+3/+1": 2.98, "+1/0": 3.61}, "r²SCAN+rVV10": {"+3/+1": 2.97, "+1/0": 3.57}, "PBEsol": {"+3/+1": 2.53, "+1/0": 3.3}, "HSE06": {"+3/+1": 3.8, "+1/0": 4.5}, "DD-PBE0": {"+3/+1": 4.68, "+1/0": 5.32}}, "methods_agree_on": {"the_stablest_charge": true, "the_sign_from_its_crystal": true, "the_sign_from_the_free_atom": true}, "by_charge": {"0": {"mean_from_its_crystal_eV": {"r²SCAN": 1.78, "r²SCAN+rVV10": 1.53, "PBEsol": 1.79}, "mean_from_the_free_atom_eV": {"r²SCAN": -0.61, "r²SCAN+rVV10": -1.11, "PBEsol": -0.94, "HSE06": -0.14, "DD-PBE0": -0.19}, "r²SCAN_lowest_sites": {"cell 1": {"from_its_crystal_eV": 1.71, "film's_bonds_changed": "none", "neighbours_Å": "O 2.22", "guest's_Bader_charge_e": 0.82, "cell's_moment_μB": 1.0, "atoms_within_3.6_Å_of_the_guest_xyz": "O -1.48 1.65 0.09; O 0.90 1.62 -1.94; O -1.41 0.04 -2.31; O 1.50 -1.05 -2.21; O 2.75 1.15 0.87; O 0.74 2.79 1.31; O -1.26 -1.89 2.29; Si 0.32 -1.94 2.65; O -2.87 -1.56 -0.61; Si -2.16 2.05 1.49; O -1.73 1.02 2.65; O 0.94 -0.52 3.15; Si -2.33 -1.25 -2.09; O 1.14 -2.80 1.50; Y 3.03 0.41 -1.62; Y -1.86 2.27 -2.02"}, "cell 2": {"from_its_crystal_eV": 1.86, "film's_bonds_changed": {"broken": {"Y–O": 3}, "made": {"Y–O": 5}}, "neighbours_Å": "O 2.59, O 2.61, Y 3.56", "guest's_Bader_charge_e": 0.27, "cell's_moment_μB": 1.0, "guest's_Hirshfeld_moment_μB": 0.37, "highest_filled_level": {"over_the_film's_valence_edge_eV": 2.77, "share_on_the_guest": 0.4}, "atoms_within_3.6_Å_of_the_guest_xyz": "O -1.34 1.49 1.64; O -1.46 -1.09 1.87; O 1.16 2.39 0.98; O 1.88 -1.84 -1.41; Si -0.23 2.66 1.70; O 0.77 0.54 3.11; Y 0.50 -1.80 2.73; Si 1.04 -1.68 -2.72; O -0.48 -2.23 -2.51; O 1.03 -0.20 -3.29; Y -2.68 2.19 -0.09; O 0.41 -3.31 0.97; O -3.47 0.21 0.41; O 1.16 2.75 -1.90; Si -3.04 -0.81 1.64; Y -0.22 1.44 -3.25; O -2.04 0.00 -2.97"}}}, "+1": {"mean_from_its_crystal_eV": {"r²SCAN": 0.62, "r²SCAN+rVV10": 0.36, "PBEsol": 0.62}, "mean_from_the_free_atom_eV": {"r²SCAN": -1.78, "r²SCAN+rVV10": -2.29, "PBEsol": -2.1, "HSE06": -1.63, "DD-PBE0": -1.78}, "r²SCAN_lowest_sites": {"cell 1": {"from_its_crystal_eV": 0.13, "charge_correction_in_that_eV": 0.16, "film's_bonds_changed": "none", "neighbours_Å": "O 2.24", "guest's_Bader_charge_e": 0.83, "cell's_moment_μB": 0, "highest_filled_level": {"over_the_film's_valence_edge_eV": 0.9, "share_on_the_guest": 0.47}, "atoms_within_3.6_Å_of_the_guest_xyz": "O -1.53 1.63 0.02; O 0.81 1.65 -2.03; O -1.46 0.04 -2.44; O 1.48 -1.06 -2.27; O 2.77 1.18 0.81; O 0.72 2.78 1.23; O -1.28 -1.84 2.21; Si 0.30 -1.93 2.57; O 0.90 -0.51 3.08; O 1.09 -2.79 1.40; O -1.81 1.08 2.57; O -2.88 -1.52 -0.72; Si -2.20 2.10 1.40; Y 2.99 0.39 -1.68; Si -2.34 -1.27 -2.21; Y -1.68 2.25 -2.09"}, "cell 2": {"from_its_crystal_eV": 1.1, "charge_correction_in_that_eV": 0.15, "film's_bonds_changed": "none", "neighbours_Å": "O 2.31, O 2.38, O 2.67, Y 3.15", "guest's_Bader_charge_e": 0.83, "cell's_moment_μB": 0, "highest_filled_level": {"over_the_film's_valence_edge_eV": 0.3, "share_on_the_guest": 0.47}, "atoms_within_3.6_Å_of_the_guest_xyz": "O 1.51 -1.74 -0.13; O -0.71 -1.80 -1.38; O -0.18 2.36 -1.23; O 1.01 0.42 -2.52; O 0.44 -0.28 2.84; Si 0.53 -2.76 -0.91; Y -1.41 1.05 2.62; O 2.90 -0.04 1.42; Si 0.04 3.32 0.12; O -0.90 2.91 1.34; Si 0.20 1.89 -2.74; O -3.31 -0.74 0.14; Si 2.01 0.08 2.79; O 1.53 3.04 0.72"}}}, "+2": {"mean_from_its_crystal_eV": {"r²SCAN+rVV10": -0.02}, "mean_from_the_free_atom_eV": {"r²SCAN+rVV10": -2.66, "PBEsol": -2.28, "HSE06": -2.16, "DD-PBE0": -2.45}, "r²SCAN_lowest_sites": {"cell 1": {"from_its_crystal_eV": 0.27, "charge_correction_in_that_eV": 0.5, "film's_bonds_changed": {"broken": {"Y–O": 8, "Si–O": 1}, "made": {"Y–O": 5, "Si–O": 1}}, "neighbours_Å": "O 2.10, O 2.26, O 2.28, O 2.34, O 2.42", "guest's_Bader_charge_e": 1.34, "cell's_moment_μB": 1.0, "guest's_Hirshfeld_moment_μB": 0.42, "highest_filled_level": {"over_the_film's_valence_edge_eV": 1.99, "share_on_the_guest": 0.41}, "lowest_empty_level": {"over_the_film's_valence_edge_eV": 3.15, "share_on_the_guest": 0.38}, "atoms_within_3.6_Å_of_the_guest_xyz": "O 2.02 0.43 -0.33; O -0.08 0.60 -2.18; O -0.43 -0.95 2.03; O 1.21 -1.98 -0.33; O 0.09 2.40 0.24; O -2.53 1.75 0.59; Si -1.46 2.79 -0.03; Y -1.28 -2.91 1.03; Y -2.34 0.44 2.38; Y 2.38 -0.48 -2.37; Si 0.73 -3.00 -1.49; Si -0.88 1.86 -2.79; Y 2.30 2.57 -0.58; Y 3.17 -1.30 0.72; O 2.68 0.23 2.32"}, "cell 2": {"charge_correction_in_that_eV": 0.21, "film's_bonds_changed": {"broken": {"Y–O": 26, "Si–O": 1}, "made": {"Y–O": 24, "Si–O": 2}}, "neighbours_Å": "O 2.22, O 2.23, O 2.33, O 2.34, O 2.50", "guest's_Bader_charge_e": 1.49, "cell's_moment_μB": 1.0, "guest's_Hirshfeld_moment_μB": 0.44, "highest_filled_level": {"over_the_film's_valence_edge_eV": 2.6, "share_on_the_guest": 0.41}, "lowest_empty_level": {"over_the_film's_valence_edge_eV": 3.47, "share_on_the_guest": 0.38}, "atoms_within_3.6_Å_of_the_guest_xyz": "O 0.86 -1.29 1.59; O 1.76 -0.24 -1.35; O -1.93 0.37 1.26; O -1.15 -1.65 -1.19; O 0.20 1.62 1.89; O -0.11 2.61 -0.64; Si 0.31 2.94 0.86; Si -1.30 0.93 2.68; O 3.02 0.38 0.91; O -2.02 1.33 -2.15; Si 3.18 0.26 -0.68; Y -1.18 -0.59 -3.16; Si 0.94 -1.00 3.19; Y -3.37 0.96 -0.40; Si -2.49 -2.46 -0.82"}}}, "+3": {"mean_from_its_crystal_eV": {"r²SCAN+rVV10": -0.78, "PBEsol": -0.17}, "mean_from_the_free_atom_eV": {"r²SCAN+rVV10": -3.43, "PBEsol": -2.89, "HSE06": -3.22, "DD-PBE0": -3.69}, "r²SCAN_lowest_sites": {"cell 1": {"from_its_crystal_eV": 0.01, "charge_correction_in_that_eV": 1.19, "film's_bonds_changed": {"broken": {"Y–O": 8, "Si–O": 1}, "made": {"Y–O": 5, "Si–O": 1}}, "neighbours_Å": "O 2.04, O 2.06, O 2.14, O 2.20, O 2.26", "guest's_Bader_charge_e": 1.92, "cell's_moment_μB": 0, "lowest_empty_level": {"over_the_film's_valence_edge_eV": 3.46, "share_on_the_guest": 0.27}, "atoms_within_3.6_Å_of_the_guest_xyz": "O 1.96 0.35 -0.45; O -0.68 -0.93 1.71; O -0.49 0.44 -2.04; O -0.08 2.20 0.15; O 0.96 -2.01 -0.39; O -2.65 1.47 0.45; Si -1.63 2.63 -0.05; O 2.47 0.15 2.20; Y 2.17 2.50 -0.71; Y 2.29 -0.63 -2.45; Y 3.03 -1.45 0.66; Si -1.15 1.75 -2.75; Si 0.52 -3.07 -1.55; Y -2.59 0.33 2.36; Y -1.51 -3.08 0.95"}, "cell 2": {"charge_correction_in_that_eV": 0.63, "film's_bonds_changed": {"broken": {"Y–O": 28, "Si–O": 1}, "made": {"Y–O": 23, "Si–O": 2}}, "neighbours_Å": "O 2.10, O 2.12, O 2.12, O 2.16, O 2.19, O 2.62", "guest's_Bader_charge_e": 2.02, "cell's_moment_μB": 0, "highest_filled_level": {"over_the_film's_valence_edge_eV": -0.61, "share_on_the_guest": 0.01}, "atoms_within_3.6_Å_of_the_guest_xyz": "O -0.03 2.02 -0.56; O 1.63 -0.31 -1.32; O 0.78 -1.24 1.53; O -1.79 0.41 1.14; O -1.22 -1.38 -1.19; O 0.27 1.65 2.01; Si 0.34 2.80 0.79; Si -1.31 0.93 2.64; O 2.97 0.36 0.85; Si 3.09 0.25 -0.75; O -2.02 1.29 -2.24; Si 0.89 -0.99 3.15; Y -3.37 0.94 -0.49; Si -2.50 -2.35 -0.87; Y -1.22 -0.58 -3.31"}}}}, "doubts": ["Some of these results are doubtful; see the notes after them."], "notes_on_the_results": {"doubts": ["At charge 0 in cell 1, in r²SCAN, r²SCAN+rVV10, PBEsol, HSE06 and DD-PBE0, an electron lies in the film, away from the guest."]}, "run_times": ["the guest's starting places, by geometry alone, 2 runs: 12 to 15 s each on 4 vCPUs (AMD EPYC 9755).", "relaxations with a learned potential, and not DFT, 16 runs (111 atoms): 4 to 32 s each on one shared H100.", "relaxations at each charge, in r²SCAN at the searches' cutoff, in our DFT code, 2 runs (111 atoms): 73 to 84 s each on one H100.", "relaxations at each charge, in r²SCAN at the searches' cutoff, in our DFT code, 8 runs (111 atoms): 183 to 1,660 s each on 4 vCPUs (AMD EPYC 9755).", "relaxations of the film with the guest taken out, in r²SCAN at the searches' cutoff, in our DFT code, 7 runs (110 atoms): 142 to 382 s each on 4 vCPUs (AMD EPYC 9755).", "single points in r²SCAN, with the search for lower states, in our DFT code, 7 runs (110 atoms): 81 to 223 s each on 8 vCPUs (AMD EPYC 9755).", "single points in r²SCAN, then r²SCAN+rVV10, then PBEsol, with the search for lower states, in our DFT code, 10 runs (110 to 111 atoms): 135 to 931 s each on 8 vCPUs (AMD EPYC 9755, Intel Xeon).", "single points in HSE06, then DD-PBE0, with the search for lower states, in our DFT code, 2 runs (110 atoms): 15 to 20 s each on one H200.", "single points in HSE06, then DD-PBE0, with the search for lower states, in our DFT code, 8 runs (111 atoms): 16 to 41 s each on one H100.", "the free atom in r²SCAN, in our DFT code (1 atoms): 252 s on 8 vCPUs (AMD EPYC).", "the free atom in r²SCAN+rVV10, in our DFT code (1 atoms): 210 s on 8 vCPUs (AMD EPYC).", "the free atom in PBEsol, in our DFT code (1 atoms): 164 s on 8 vCPUs (AMD EPYC).", "the free atom in HSE06, in our DFT code (1 atoms): 143 s on 8 vCPUs (AMD EPYC).", "the free atom in DD-PBE0, in our DFT code (1 atoms): 578 s on 8 vCPUs (Intel Xeon).", "the guest's own crystal, relaxed in r²SCAN, in our DFT code (1 atoms): 46 s on 8 vCPUs (AMD EPYC).", "the guest's own crystal, relaxed in r²SCAN+rVV10, in our DFT code (1 atoms): 32 s on 8 vCPUs (AMD EPYC).", "the guest's own crystal, relaxed in PBEsol, in our DFT code (1 atoms): 26 s on 8 vCPUs (AMD EPYC)."]}